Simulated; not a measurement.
{"formula": "Mo3Sb7", "space_group": "Im-3m", "property": "relaxed structure and ground state", "method": {"name": "PBE", "program": "dft", "in_general": "The crystal is relaxed with density functional theory in a plane-wave PAW code, using PBE, a GGA functional, with spin. DFT starts from a learned potential's guess (PET-MAD or PET-OMat) where that lies near the starting structure, and from the starting structure too where the guess goes far. A few collinear magnetic orders are tried wherever a moment survives, and the relaxation keeps the starting symmetry unless such an order lowers it. All this is at 0 K, for perfectly ordered crystals, without zero-point energy, spin–orbit coupling, a Hubbard U or long-range dispersion forces."}, "structure": {"cell": {"a": 9.662}, "sites": [["Mo", "12e", 0.3423, 0, 0], ["Sb", "12d", 0.25, 0, 0.5], ["Sb", "16f", 0.161, 0.161, 0.161]], "relaxed_in": "PBE", "starting_structure": "a calculated one from the Alexandria database", "before_relaxation": {"space_group": "Im-3m", "cell": {"a": 9.648}, "sites": [["Mo", "12e", 0.3409, 0, 0], ["Sb", "12d", 0.25, 0, 0.5], ["Sb", "16f", 0.1603, 0.1603, 0.1603]]}}, "values": {"volume_Å3_per_atom": 22.55, "density_g_per_cm3": 8.39, "formation_energy_eV_per_atom": 0.002, "band_gap_eV": 0.0, "magnetic_order": "none"}, "notes_on_the_results": {"notes": ["Relaxed Mo₃Sb₇: space group Im-3m, 20 atoms in the primitive cell, 22.55 Å³ per atom, 8.39 g/cm³", "Neighbours: Mo has 8 Sb (4 at 2.81 and 4 at 2.86 Å) and 1 Mo at 3.05 Å. Sb1 has 4 Mo at 2.86 Å and 4 Sb at 3.42 Å. Sb2 has 3 Mo at 2.81 Å and 4 Sb (1 at 2.98 and 3 at 3.11 Å).", "Formation energy: 0.002 eV per atom, from bcc Mo (space group Im-3m) and rhombohedral Sb (space group R-3m).", "Magnetism: no moments. No lower state came from starting with parallel or opposed spins.", "Band gap (PBE): none, so it is a metal. The density of states at the Fermi level, averaged over about 0.1 eV, is 0.97 per eV per atom."]}, "run_times": {"this_calculation": ["The learned potential PET-MAD, first guess at the structure, which DFT may not use (20 atoms): 14 s on 4 vCPUs (AMD EPYC).", "PBE single point, 8 runs (20 atoms): from 7 s (5×5×5 k-mesh, light settings) to 40 s (5×5×5 k-mesh, spin-polarised, light settings) on 4 vCPUs (AMD EPYC), summing to 2.0 min.", "PBE single point, 4 runs (spin-polarised, light settings): from 13 s to 43 s (both of those: 40 atoms, 54 k-points) on 16 vCPUs, summing to 1.9 min.", "PBE relaxation (20 atoms, 5×5×5 k-mesh, 5 steps): 8 s on 16 vCPUs (AMD EPYC).", "PBE single point with band energies (20 atoms, 5×5×5 k-mesh, bands at 29 k-points): 17 s on 4 vCPUs (AMD EPYC).", "Together these used 43 vCPU-minutes."]}}